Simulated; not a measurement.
{"material": "PdSn₄ on AlP(001)", "family": "metallic compounds on III–V and II–VI semiconductors", "design": {"semiconductor": "AlP", "face": "(001)", "contact": "PdSn4"}, "name": "PdSn₄ on AlP(001)", "semiconductor": "AlP", "semiconductor_face": "(001)", "contact": "PdSn4", "contact_structure": "relaxed from COD 1536196", "contact_space_group": "Ccce", "spin": "none, so any magnetic order is left out", "terminating_element": null, "segregated_element": null, "method": "Periodic cells of alternating semiconductor and contact, each with two interfaces and its own orientation of the contact, which takes the strain. The learned potential PET-MAD chose each cell's endings and arrangement. Our DFT code then relaxed all but the semiconductor's middle in r²SCAN (with that build's own PAW datasets, at 480 eV). That build's own runs of the bulk crystals set its energies and levels against tables of the crystals' lattices, energies of formation and HSE06 band edges. Those tables and the comparison with measurements were made beforehand, with older builds of our DFT code. The potential searched the cell twice, on slabs with 6 and with 12 Å of the contact, and the first structure was kept unless the second was over 0.02 J/m² lower by that potential. A barrier joins r²SCAN's Fermi level to the bulk's HSE06 band edges through the electrostatic potential in that middle, with spin–orbit coupling in the valence edge. It and the interface energy are means of the cell's two interfaces. The interface energy is against the bulk semiconductor and the strained contact, whose strain energy is the learned potential's, at the chemical potentials given, which are in the middle of any range that is left free, and against the pure element for any added atoms. That with no reservoir has each cell at the potentials that favour it least, of those that the two crystals allow. A relaxation has settled once its forces are under 0.12 eV/Å and the next step promises under 0.03 eV, or once they are under 0.35 eV/Å and two steps have gained under 0.03 eV.", "check_against_measurements": {"summary": "This method failed its comparison with measurements on such contacts. Against 47 published barriers of cleanly laid contacts on III–V crystals, nearly all pure metals and two on an antimony-covered face, it was 0.30 eV off (root mean square), and 0.19 eV too low on average. The difference between two contacts on one crystal was 0.22 eV off, which is worse than the 0.17 eV of predicting none, though the difference between two semiconductors under one metal did beat that. These compounds, the ordered alloys and interface energies are unchecked. So these values are this method's, and aren't known to be a real contact's.", "properties": {}}, "notes": ["with one cell, the barrier is that of the arrangement found, and another search could give a different one", "every interface is clean and at 0 K; the search lets the outer 3 to 4 Å of each crystal mix, which for a reactive metal can take up most or all of the contact, as that may be only 11 Å thick", "the search is short and can miss the lowest arrangement, and the barriers have no image lowering or band bending", "the k-mesh is shifted to leave out the zone's centre, so states at a band's very edge aren't sampled; a negative barrier means that the Fermi level lies in the band, and its size is rough", "VASP supplied the band edges' small steps from the k-mesh to the true extrema, and the spin–orbit shift"], "caution": "Some of these results are doubtful; see the notes after them.", "electron_barrier_eV": 0.53, "hole_barrier_eV": 1.72, "hse06_band_gap_eV": 2.26, "interface_energy_J_per_m2": 0.75, "interface_energy_with_no_reservoir_J_per_m2": 1.19, "values_are": "means over the cells", "cells_without_a_result": 0, "barrier_standard_error_eV": 0.14, "barrier_standard_error_is": "from the 0.14 eV by which such a contact's cells usually scatter", "chemical_potentials_against_the_elements_eV": {"Al": -0.75, "P": -0.75, "Pd": -0.63, "Sn": -0.16}, "cells": [{"contact_face": "(010)", "contact_strains_percent": [-4.9, -5.8], "area_angstrom2": 74.9, "formula": "Al40P45Pd12Sn46", "electron_barrier_eV": 0.53, "hole_barrier_eV": 1.72, "interface_energy_J_per_m2": 0.75, "rough_electron_barriers_at_the_semiconductors_upper_and_lower_faces_from_the_field_in_its_middle_eV": null, "k_mesh": [4, 4, 1], "largest_force_eV_per_angstrom": 0.05, "relaxation_settled": true, "thickest_mixed_layer_angstrom": 0.0, "contact_atoms": 58, "contact_atoms_over_3.6_angstrom_from_the_semiconductors": 48, "structure_from_the_learned_potential": {"lattice_angstrom": [[3.869, 7.738, 0.0], [-7.738, 3.869, 0.0], [-2.389, 3.85, 43.006]], "species": ["Sn", "Sn", "Sn", "Sn", "Sn", "Sn", "Pd", "Pd", "Sn", "Sn", "Sn", "Pd", "Pd", "Sn", "Sn", "Sn", "Sn", "Sn", "Sn", "Sn", "P", "P", "P", "P", "P", "Al", "Al", "Al", "Al", "Al", "P", "P", "P", "P", "P", "Al", "Al", "Al", "Al", "Al", "P", "P", "P", "P", "P", "Al", "Al", "Al", "Al", "Al", "P", "P", "P", "P", "P", "Al", "Al", "Al", "Al", "Al", "P", "P", "P", "P", "P", "Al", "Al", "Al", "Al", "Al", "P", "P", "P", "P", "P", "Al", "Al", "Al", "Al", "Al", "P", "P", "P", "P", "P", "Al", "Al", "Al", "Al", "Al", "P", "P", "P", "P", "P", "Al", "Al", "Al", "Al", "Al", "P", "P", "P", "P", "P", "Sn", "Sn", "Sn", "Sn", "Sn", "Sn", "Pd", "Sn", "Pd", "Pd", "Pd", "Sn", "Sn", "Sn", "Sn", "Sn", "Sn", "Sn", "Sn", "Sn", "Sn", "Sn", "Sn", "Sn", "Sn", "Sn", "Pd", "Pd", "Pd", "Pd", "Sn", "Sn", "Sn", "Sn", "Sn", "Sn", "Sn", "Sn"], "cartesian_positions_angstrom": [[-5.833, 7.704, -17.118], [2.964, 7.558, -17.051], [-1.11, 9.348, -16.91], [0.001, 6.722, -16.862], [-2.464, 3.071, -16.742], [-4.95, 4.934, -16.591], [-0.414, 4.416, -15.719], [2.091, 5.77, -15.276], [-0.012, 1.843, -15.192], [-3.012, 9.992, -14.845], [-2.685, 5.646, -14.754], [-5.741, 4.573, -13.845], [-2.097, 3.085, -13.825], [1.675, 7.969, -13.672], [-5.655, 7.473, -13.657], [-3.914, 3.827, -12.044], [-0.297, 3.823, -11.989], [-7.581, 3.951, -11.951], [-3.395, 7.744, -11.864], [-0.478, 7.747, -11.802], [-3.81, 5.751, -10.285], [-0.047, 5.754, -10.265], [-3.811, 9.719, -10.263], [-3.917, 1.975, -10.234], [0.004, 1.964, -10.221], [1.944, 5.801, -8.952], [-5.766, 5.83, -8.919], [-1.946, 1.916, -8.898], [-1.94, 5.761, -8.852], [-1.938, 9.717, -8.834], [1.955, 3.887, -7.555], [1.92, 7.718, -7.554], [-1.938, 7.735, -7.532], [-5.806, 3.918, -7.509], [-1.935, 3.834, -7.505], [-0.005, 7.735, -6.151], [-3.871, 3.87, -6.135], [-3.864, 7.741, -6.148], [-0.014, 0.004, -6.151], [0.017, 3.867, -6.153], [-0.0, 9.673, -4.788], [-3.869, 5.804, -4.788], [-3.869, 9.673, -4.788], [-0.0, 1.935, -4.788], [0.0, 5.804, -4.788], [1.935, 5.804, -3.42], [-1.935, 1.935, -3.42], [-1.935, 5.804, -3.42], [-1.935, 9.673, -3.42], [-5.804, 5.804, -3.42], [1.935, 7.738, -2.052], [-1.935, 3.869, -2.052], [-1.935, 7.738, -2.052], [-5.804, 3.869, -2.052], [1.935, 3.869, -2.052], [-3.869, 7.738, -0.684], [0.0, 0.0, -0.684], [0.0, 3.869, -0.684], [-0.0, 7.738, -0.684], [-3.869, 3.869, -0.684], [-3.869, 9.673, 0.684], [-0.0, 1.935, 0.684], [-0.0, 5.804, 0.684], [-3.869, 1.935, 0.684], [-3.869, 5.804, 0.684], [-1.935, 5.804, 2.052], [-1.935, 9.673, 2.052], [-5.804, 5.804, 2.052], [1.935, 5.804, 2.052], [-1.935, 1.935, 2.052], [-1.935, 7.738, 3.42], [-5.804, 3.869, 3.42], [1.935, 3.869, 3.42], [1.935, 7.738, 3.42], [-1.935, 3.869, 3.42], [0.0, 3.869, 4.788], [-0.0, 7.738, 4.788], [-3.869, 3.869, 4.788], [-3.869, 7.738, 4.788], [0.0, 0.0, 4.788], [0.003, 5.806, 6.162], [-3.864, 1.934, 6.172], [-3.873, 5.802, 6.171], [-3.869, 9.671, 6.163], [-0.003, 1.936, 6.167], [-1.929, 5.81, 7.516], [1.936, 5.809, 7.517], [-1.936, 9.669, 7.52], [-5.811, 5.796, 7.528], [-1.929, 1.932, 7.534], [-1.934, 3.882, 8.895], [-5.762, 7.746, 8.893], [-5.872, 3.853, 8.913], [-1.902, 7.739, 8.919], [1.935, 7.728, 8.928], [-3.91, 3.882, 10.195], [0.031, 3.866, 10.215], [-3.827, 7.772, 10.265], [0.021, 7.753, 10.301], [3.825, 7.698, 10.339], [-3.935, 5.816, 11.563], [-3.884, 1.996, 11.61], [0.055, 5.779, 11.624], [-0.05, 1.957, 11.613], [-3.876, 9.615, 11.761], [-1.978, 5.32, 13.085], [-5.857, 5.836, 13.275], [-1.979, 2.428, 13.288], [-1.861, 9.936, 13.385], [1.865, 5.318, 13.437], [3.006, 7.56, 15.014], [-5.926, 4.101, 15.249], [-1.681, 6.966, 15.379], [1.423, 3.494, 15.442], [-0.621, 9.314, 15.639], [-1.574, 2.237, 15.909], [-0.672, 4.661, 16.83], [-4.126, 6.551, 16.832], [-3.589, 3.7, 16.991], [2.258, 5.462, 17.189], [-2.616, 10.01, 17.265], [0.595, 1.603, 17.29], [0.952, 8.119, 17.397], [-2.927, 10.841, 20.086], [-0.989, 5.035, 19.8], [2.185, 5.142, 20.127], [-3.617, 3.229, 19.923], [0.868, 2.46, 20.06], [-1.138, 8.133, 19.898], [2.074, 8.327, 20.135], [-3.724, 6.438, 19.844], [-3.333, 8.611, 21.614], [-1.386, 2.864, 21.54], [0.503, 6.65, 21.597], [-5.234, 4.752, 21.598], [1.028, 8.804, 23.302], [-4.785, 6.953, 23.27], [2.72, 6.188, 23.501], [-3.017, 4.311, 23.154], [-1.829, 10.258, 23.221], [0.105, 4.496, 23.338], [0.251, 1.351, 23.19], [-1.668, 7.109, 23.202]]}, "structure_relaxed_in_r2scan": {"lattice_angstrom": [[3.869, 7.738, 0.0], [-7.738, 3.869, 0.0], [-2.446, 3.84, 43.065]], "species": ["Sn", "Sn", "Sn", "Sn", "Sn", "Sn", "Pd", "Pd", "Sn", "Sn", "Sn", "Pd", "Pd", "Sn", "Sn", "Sn", "Sn", "Sn", "Sn", "Sn", "P", "P", "P", "P", "P", "Al", "Al", "Al", "Al", "Al", "P", "P", "P", "P", "P", "Al", "Al", "Al", "Al", "Al", "P", "P", "P", "P", "P", "Al", "Al", "Al", "Al", "Al", "P", "P", "P", "P", "P", "Al", "Al", "Al", "Al", "Al", "P", "P", "P", "P", "P", "Al", "Al", "Al", "Al", "Al", "P", "P", "P", "P", "P", "Al", "Al", "Al", "Al", "Al", "P", "P", "P", "P", "P", "Al", "Al", "Al", "Al", "Al", "P", "P", "P", "P", "P", "Al", "Al", "Al", "Al", "Al", "P", "P", "P", "P", "P", "Sn", "Sn", "Sn", "Sn", "Sn", "Sn", "Pd", "Sn", "Pd", "Pd", "Pd", "Sn", "Sn", "Sn", "Sn", "Sn", "Sn", "Sn", "Sn", "Sn", "Sn", "Sn", "Sn", "Sn", "Sn", "Sn", "Pd", "Pd", "Pd", "Pd", "Sn", "Sn", "Sn", "Sn", "Sn", "Sn", "Sn", "Sn"], "cartesian_positions_angstrom": [[-5.853, 7.695, -17.147], [2.979, 7.539, -17.112], [-1.093, 9.379, -16.977], [0.012, 6.724, -16.936], [-2.464, 3.164, -16.798], [-5.012, 4.885, -16.581], [-0.426, 4.466, -15.71], [2.098, 5.778, -15.309], [-0.018, 1.87, -15.279], [-2.996, 9.98, -14.883], [-2.718, 5.61, -14.728], [-5.783, 4.592, -13.828], [-2.056, 3.054, -13.808], [1.65, 7.944, -13.691], [-5.618, 7.497, -13.681], [-3.924, 3.824, -12.069], [-0.243, 3.832, -11.985], [-7.618, 3.945, -11.948], [-3.394, 7.726, -11.83], [-0.48, 7.738, -11.784], [-3.816, 5.729, -10.274], [-0.045, 5.752, -10.245], [-3.815, 9.72, -10.259], [-3.916, 1.98, -10.236], [0.001, 1.962, -10.22], [1.943, 5.801, -8.95], [-5.773, 5.825, -8.925], [-1.946, 1.916, -8.906], [-1.94, 5.758, -8.855], [-1.94, 9.717, -8.843], [1.953, 3.884, -7.548], [1.92, 7.718, -7.545], [-1.938, 7.736, -7.528], [-5.804, 3.914, -7.504], [-1.936, 3.832, -7.5], [-0.006, 7.734, -6.161], [-3.87, 3.87, -6.146], [-3.866, 7.741, -6.159], [-0.012, 0.004, -6.162], [0.015, 3.865, -6.164], [0.0, 9.673, -4.788], [-3.869, 5.804, -4.788], [-3.869, 9.673, -4.788], [0.0, 1.935, -4.788], [0.0, 5.804, -4.788], [1.935, 5.804, -3.42], [-1.935, 1.935, -3.42], [-1.935, 5.804, -3.42], [-1.935, 9.673, -3.42], [-5.804, 5.804, -3.42], [1.935, 7.738, -2.052], [-1.935, 3.869, -2.052], [-1.935, 7.738, -2.052], [-5.804, 3.869, -2.052], [1.935, 3.869, -2.052], [-3.869, 7.738, -0.684], [0.0, 0.0, -0.684], [0.0, 3.869, -0.684], [0.0, 7.738, -0.684], [-3.869, 3.869, -0.684], [-3.869, 9.673, 0.684], [0.0, 1.935, 0.684], [0.0, 5.804, 0.684], [-3.869, 1.935, 0.684], [-3.869, 5.804, 0.684], [-1.935, 5.804, 2.052], [-1.935, 9.673, 2.052], [-5.804, 5.804, 2.052], [1.935, 5.804, 2.052], [-1.935, 1.935, 2.052], [-1.935, 7.738, 3.42], [-5.804, 3.869, 3.42], [1.935, 3.869, 3.42], [1.935, 7.738, 3.42], [-1.935, 3.869, 3.42], [0.0, 3.869, 4.788], [0.0, 7.738, 4.788], [-3.869, 3.869, 4.788], [-3.869, 7.738, 4.788], [0.0, 0.0, 4.788], [0.003, 5.808, 6.153], [-3.867, 1.936, 6.165], [-3.875, 5.802, 6.164], [-3.867, 9.673, 6.154], [-0.001, 1.937, 6.16], [-1.93, 5.814, 7.52], [1.936, 5.81, 7.522], [-1.938, 9.676, 7.528], [-5.812, 5.801, 7.539], [-1.93, 1.932, 7.537], [-1.929, 3.884, 8.88], [-5.765, 7.753, 8.889], [-5.878, 3.86, 8.912], [-1.903, 7.746, 8.906], [1.94, 7.73, 8.917], [-3.904, 3.88, 10.193], [0.028, 3.875, 10.227], [-3.826, 7.791, 10.269], [0.021, 7.754, 10.297], [3.82, 7.693, 10.363], [-3.931, 5.823, 11.536], [-3.862, 1.998, 11.59], [0.055, 5.787, 11.611], [-0.054, 1.967, 11.611], [-3.889, 9.613, 11.78], [-1.977, 5.364, 13.079], [-5.838, 5.833, 13.25], [-1.978, 2.482, 13.287], [-1.847, 9.946, 13.356], [1.838, 5.379, 13.477], [3.012, 7.597, 15.042], [-5.907, 4.125, 15.21], [-1.624, 6.946, 15.434], [1.465, 3.476, 15.416], [-0.614, 9.325, 15.598], [-1.598, 2.274, 15.896], [-0.628, 4.624, 16.851], [-4.102, 6.571, 16.868], [-3.605, 3.72, 16.986], [2.28, 5.446, 17.212], [-2.595, 10.044, 17.263], [0.564, 1.602, 17.282], [0.95, 8.122, 17.38], [-2.923, 10.814, 20.107], [-1.021, 5.027, 19.811], [2.163, 5.07, 20.14], [-3.628, 3.19, 19.921], [0.88, 2.396, 20.092], [-1.139, 8.136, 19.922], [2.071, 8.302, 20.118], [-3.704, 6.404, 19.89], [-3.341, 8.6, 21.645], [-1.396, 2.848, 21.54], [0.492, 6.625, 21.573], [-5.22, 4.694, 21.631], [0.996, 8.804, 23.292], [-4.821, 6.924, 23.268], [2.722, 6.229, 23.422], [-3.004, 4.341, 23.172], [-1.782, 10.225, 23.242], [0.161, 4.451, 23.308], [0.226, 1.294, 23.173], [-1.675, 7.064, 23.201]]}}], "notes_on_the_results": {"why_null": "Values of rough_electron_barriers_at_the_semiconductors_upper_and_lower_faces_from_the_field_in_its_middle_eV that aren't known to be sound are left out.", "notes": ["in cell 1 the two interfaces together are rich in the semiconductor's anions, as the search could choose among a face's endings and add atoms; a real contact with fewer to draw on could have another barrier", "the search could add or remove atoms at the chemical potentials given, as if from a reservoir, and the interface energy includes what that gained; had the two crystals been their only source, with pure elements left over, the same cells would give 1.19 J/m², or less if those elements reacted in turn"]}, "run_times": ["structure search with the learned potential PET-MAD (144 atoms): 619 s on 16 vCPUs (AMD EPYC).", "structure search with the learned potential PET-MAD (143 atoms): 738 s on 16 vCPUs (Intel Xeon).", "r²SCAN relaxation of a contact's cell in our DFT code (143 atoms): 79 s on 16 vCPUs (AMD EPYC).", "r²SCAN single point of a contact's cell in our DFT code (143 atoms): 99 s on 32 vCPUs (AMD EPYC).", "r²SCAN single point of the bulk semiconductor in our DFT code (2 atoms): 4 s on 16 vCPUs (AMD EPYC).", "r²SCAN single points of the bulk references in our DFT code, 5 runs (1 to 10 atoms): 3 to 11 s each on 8 vCPUs (AMD EPYC, Intel Xeon).", "r²SCAN single points of the bulk references in our DFT code (1 atoms): 5 s on 16 vCPUs (AMD EPYC)."]}